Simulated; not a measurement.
{"formula": "Rb4CeAc3O8", "space_group": "R-3m", "property": "band gap", "method": {"name": "HSE06, without phonons or spin–orbit coupling", "program": "dft", "known_error": "We have no test on such magnets, and in our tests on 44 magnetic insulators of 3d metals HSE06 missed the measured gap by 0.7 eV on average."}, "notes": ["Whether the gap is direct is left open, since the calculated cell is nearly 4 copies of a smaller one, whose bands it folds together.", "Spin–orbit coupling, which is left out, splits a partly filled f shell, and may change this gap markedly.", "The remaining notes are on the crystal's structure and ground state.", "r²SCAN+U can choose the wrong magnetic order, or give one to a crystal that really has none."], "caution": "The crystal's structure or ground state is in some doubt; see the notes after the results.", "structure": {"cell": {"a": 7.656, "c": 19.705}, "sites": [["Rb", "3a", 0, 0, 0], ["Rb", "9e", 0.5, 0, 0], ["Ce", "3b", 0, 0, 0.5], ["Ac", "9d", 0.5, 0, 0.5], ["O", "6c", 0, 0, 0.2292], ["O", "18h", 0.162, 0.838, 0.5615]], "relaxed_in": "r²SCAN+U (U = 1 eV on Ce)", "starting_structure": "a calculated one from the Alexandria database"}, "values": {"band_gap_eV": 2.45, "gap_type": null, "least_direct_gap_eV": null, "band_gap_with_spin_orbit_eV": null, "sizes_of_the_largest_moments_within_atomic_spheres_μB": {"Ce": 0.94}}, "ground_state": {"method": "r²SCAN+U", "program": "dft", "energy_above_hull_meV_per_atom": 7, "band_gap_eV": 1.1, "band_gap_with_spin_orbit_eV": 1.07, "magnetic_order": "ferromagnetic", "kind_of_order_is_decided_in_this_method": false}, "notes_on_the_results": {"notes": ["HSE06 with spin–orbit coupling isn't set up here for magnets. The change that the coupling makes in r²SCAN+U would leave a gap of 2.41 eV, but what it does to this partly filled shell there needn't hold in HSE06.", "The remaining notes are on the crystal's structure and ground state.", "The magnetic order is undecided, since the lowest states are too close to rank with confidence. The spins lie 7.7 Å or more apart and hardly couple, so they would be paramagnetic at all but the lowest temperatures."]}, "run_times": {"this_property": ["HSE06 single point with band energies (16 atoms, 3×3×3 k-mesh, bands at 3 k-points, spin-polarised): 5.0 min on 32 vCPUs (Intel Xeon)."]}}